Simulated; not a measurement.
{"subject": "Segregation of W in place of Ru to the Σ7 (321)[-111] symmetric tilt boundary of RuAl (CsCl type)", "series": ["Guests in place of Ru at the Σ7 (321)[-111] symmetric tilt boundary of RuAl (CsCl type), in which the guest changes", "W in place of Ru at the grain boundaries of RuAl (CsCl type), in which the boundary changes"], "method": "Plane-wave PAW r²SCAN, at a cutoff of 450 eV, with no spin–orbit coupling, zero-point energy or entropy. The periodic cell has 180 sites and one guest for every 1.00 nm² of the boundary, 9.4 Å from its images. Its size is fixed, and its second boundary, whose atoms are held, is 12.2 Å away. The learned potential PET-MAD proposed forms at the boundary from 52 starts. r²SCAN relaxed 8 of those forms, mostly the likeliest to be lowest. The perfect crystal, in a cell of 128 sites, was searched likewise. Throughout, the perfect crystal included, the guest replaces one Ru atom. It may prefer another sort of site, which isn't compared here. A guest beside a vacancy wasn't tried, and a large one may lie lower there. Relaxations ran to 0.015 eV/Å, looser than the program's default, on 4 k-points with a Gaussian smearing of 0.25 eV. Each energy is a single point on 23 k-points, at a smearing of 0.15 eV, with a search for lower electronic states, extrapolated to no smearing. In those the program solves a few k-points and interpolates to the rest, which isn't its default, and the search's trials take a coarser mesh. The other cells' meshes are about as dense. The other methods are such single points on r²SCAN's lowest structures, scaled to their own volume of RuAl: PBEsol (360 eV, lengths × 0.9975) and RPBE (360 eV, lengths × 1.0131). Neighbours are an element's atoms up to 1.25 times as far as its nearest. A segregation energy is a form's energy less that of the guest's lowest form in the perfect crystal, so a negative one means that the boundary binds it. Whether the guest would dissolve or precipitate isn't tested.", "known_errors": "In our tests on 6 cases in conducting compounds, twice the area moved the lowest segregation energy by 0.03 eV on average (3% of the mean size, and at most 0.05 eV), and the change in the work of separation by 0.02 eV on average (2% of the mean size, and at most 0.03 eV). Harder searches on other potentials found a form over 0.05 eV lower, in the bulk or at the boundary, in 1 of 20 random cases, and on the faces in 1 of 20. The wider cells were of NiAl, RuAl and TiN, the searches were in those, ZrN and TaN, and neither had a silicide or an antisite.", "lab_check": "Too few measurements could be compared to pass or fail our segregation energies in conducting compounds. Against the only one, a loosely measured free energy in NiAl, r²SCAN bound the guest too strongly, by 438% of the measured size.", "clean_boundary": {"method": "r²SCAN", "crystal": "CsCl type", "sigma": 7, "disorientation_deg": 38.21, "energy_J_m2": 1.542, "excess_volume_A": 0.24, "work_of_separation_J_m2": 3.82, "roomiest_hole_radius_A": 1.94, "roomiest_hole_radius_in_the_bulk_A": 1.67, "repeat_in_coincidence_cells": 1, "found_by": "A search of 764 trials on interatomic potentials, ranked by the learned PET-MAD, varied the grains' slide, the boundary's number of atoms and its repeat, at the crystal's composition. r²SCAN relaxed the lowest candidates, and this is the lowest of those that ended soundly, or the simplest that ties with it."}, "in_the_perfect_crystal": [{"form": "in place of Ru", "r²SCAN": {"site_without_the_guest": {"neighbours": "8 Al at a mean 2.58 Å and 6 Ru at a mean 2.98 Å", "Voronoi_volume_A3": 13.3}, "guest_to_neighbours_A": {"Ru": [2.63, 2.66, 2.75, 2.95, 3.02, 3.03], "Al": [2.67, 2.7, 2.73, 2.73, 2.76, 2.76, 2.79, 2.81]}, "guest_Voronoi_volume_A3": 14.3, "largest_move_of_the_host_A": 0.26, "guest_Bader_charge_e": -0.28}}], "at_the_boundary": [{"form": "in place of Ru, 1.4 Å from the plane", "such_places_per_nm2": 3.0, "r²SCAN": {"site_without_the_guest": {"neighbours": "7 Al at a mean 2.57 Å and 6 Ru at a mean 2.92 Å", "Voronoi_volume_A3": 13.4}, "guest_to_neighbours_A": {"Ru": [2.47, 2.61, 2.62, 2.69, 2.93], "Al": [2.65, 2.7, 2.7, 2.8, 2.83, 2.88, 2.94]}, "guest_Voronoi_volume_A3": 14.3, "largest_move_of_the_host_A": 0.56, "guest_Bader_charge_e": -0.06, "segregation_energy_eV": -0.56}}, {"form": "in place of Ru, 1.2 Å from the plane", "such_places_per_nm2": 3.0, "r²SCAN": {"site_without_the_guest": {"neighbours": "7 Al at a mean 2.59 Å and 6 Ru at a mean 2.94 Å", "Voronoi_volume_A3": 13.8}, "guest_to_neighbours_A": {"Ru": [2.48, 2.59, 2.67, 2.75, 2.91], "Al": [2.67, 2.68, 2.71, 2.79, 2.85, 2.89, 2.9]}, "guest_Voronoi_volume_A3": 14.4, "largest_move_of_the_host_A": 0.31, "guest_Bader_charge_e": -0.07, "segregation_energy_eV": -0.48}}, {"form": "in place of Ru, 2.1 Å from the plane", "such_places_per_nm2": 3.0, "r²SCAN": {"site_without_the_guest": {"neighbours": "7 Al at a mean 2.58 Å and 5 Ru at a mean 2.89 Å", "Voronoi_volume_A3": 13.6}, "guest_to_neighbours_A": {"Ru": [2.47, 2.54, 2.58, 3.0], "Al": [2.63, 2.64, 2.67, 2.75, 2.78, 2.78, 2.79, 3.23]}, "guest_Voronoi_volume_A3": 14.2, "largest_move_of_the_host_A": 0.21, "guest_Bader_charge_e": -0.34, "segregation_energy_eV": -0.43}}, {"form": "in place of Ru, 2.2 Å from the plane", "such_places_per_nm2": 3.0, "r²SCAN": {"site_without_the_guest": {"neighbours": "8 Al at a mean 2.60 Å and 6 Ru at a mean 3.00 Å", "Voronoi_volume_A3": 13.4}, "guest_to_neighbours_A": {"Ru": [2.49, 2.51, 2.59, 3.05], "Al": [2.62, 2.64, 2.68, 2.77, 2.78, 2.8, 2.81, 3.1]}, "guest_Voronoi_volume_A3": 14.3, "largest_move_of_the_host_A": 0.42, "guest_Bader_charge_e": -0.31, "segregation_energy_eV": -0.4}}, {"form": "in place of Ru, 2.9 Å from the plane", "such_places_per_nm2": 3.0, "r²SCAN": {"site_without_the_guest": {"neighbours": "8 Al at a mean 2.60 Å and 6 Ru at a mean 3.03 Å", "Voronoi_volume_A3": 13.5}, "guest_to_neighbours_A": {"Ru": [2.44, 2.47, 2.96], "Al": [2.64, 2.64, 2.73, 2.78, 2.8, 2.81, 2.92, 2.99]}, "guest_Voronoi_volume_A3": 14.7, "largest_move_of_the_host_A": 0.51, "guest_Bader_charge_e": -0.34, "segregation_energy_eV": -0.4}}, {"form": "in place of Ru, 2.7 Å from the plane", "such_places_per_nm2": 3.0, "r²SCAN": {"site_without_the_guest": {"neighbours": "7 Al at a mean 2.59 Å and 6 Ru at a mean 3.05 Å", "Voronoi_volume_A3": 14.2}, "guest_to_neighbours_A": {"Ru": [2.44, 2.48, 2.97], "Al": [2.64, 2.64, 2.73, 2.77, 2.81, 2.82, 2.95, 3.02]}, "guest_Voronoi_volume_A3": 14.8, "largest_move_of_the_host_A": 0.27, "guest_Bader_charge_e": -0.35, "segregation_energy_eV": -0.33}}, {"form": "in place of Ru, on the plane (the tightest site)", "such_places_per_nm2": 3.0, "r²SCAN": {"site_without_the_guest": {"neighbours": "7 Al at a mean 2.55 Å and 5 Ru at a mean 2.84 Å", "Voronoi_volume_A3": 13.1}, "guest_to_neighbours_A": {"Ru": [2.52, 2.54, 2.61, 2.82, 3.07], "Al": [2.59, 2.62, 2.64, 2.73, 2.76, 2.76, 2.83]}, "guest_Voronoi_volume_A3": 13.9, "largest_move_of_the_host_A": 0.26, "guest_Bader_charge_e": -0.41, "segregation_energy_eV": -0.33}}, {"form": "in place of Ru, 0.2 Å from the plane (the roomiest site)", "such_places_per_nm2": 3.0, "r²SCAN": {"site_without_the_guest": {"neighbours": "8 Al at a mean 2.74 Å and 7 Ru at a mean 3.22 Å", "Voronoi_volume_A3": 15.6}, "guest_to_neighbours_A": {"Ru": [2.56, 3.03, 3.05], "Al": [2.63, 2.68, 2.7, 2.78, 2.84, 2.99, 3.01, 3.06, 3.1]}, "guest_Voronoi_volume_A3": 16.3, "largest_move_of_the_host_A": 0.29, "guest_Bader_charge_e": -0.7, "segregation_energy_eV": 0.0}}], "lowest_form": {"segregation_energy_eV": {"r²SCAN": -0.56, "PBEsol": -0.62, "RPBE": -0.57}, "agreement": "The methods agree on the sign. In r²SCAN, PBEsol and RPBE the boundary binds the guest. They span 0.06 eV, or 10% of the largest."}, "cohesion": {"method": "The cell is parted at the weakest cut that was found for the clean boundary (others may be as weak) by 13 Å of vacuum, with a dipole correction, and relaxed. The change in the work of separation is the guest's energy on the faces less that in its lowest form at the boundary (Rice and Wang's measure), so a positive one strengthens it and a negative one embrittles it. This is ideal brittle parting, with no plasticity, and it matters only as far as the guest gathers there. r²SCAN relaxed 3 of the potential's forms on the faces.", "lab_check": "Too few measurements could be compared to pass or fail our changes to cohesion in conducting compounds. r²SCAN had the right sign for 0 of 2 guests that mechanical tests find to strengthen NiAl's boundaries, or for 2 of 2 with the guest left where the cut finds it. No other compound was checked.", "doubts": ["Some of these results are doubtful; see the notes after them."], "with_the_guest_in_its_lowest_form_on_or_just_under_either_face": {"form": "in place of Ru, 2.0 Å beneath the outermost plane of a face that ends in Al and Ru", "r²SCAN": {"site_without_the_guest": {"neighbours": "8 Al at a mean 2.57 Å and 6 Ru at a mean 2.98 Å", "Voronoi_volume_A3": 13.1}, "guest_off_that_site_A": 0.33, "guest_to_neighbours_A": {"Ru": [2.37, 2.43, 2.84, 2.96], "Al": [2.73, 2.76, 2.76, 2.77, 2.78, 2.79, 2.85, 2.86]}, "guest_Voronoi_volume_A3": 14.2, "largest_move_of_the_host_A": 0.57, "guest_Bader_charge_e": 0.09, "change_in_work_function_eV": -0.15, "segregation_energy_eV": -0.87}, "change_in_work_of_separation_eV_per_guest": {"r²SCAN": -0.31, "PBEsol": -0.24, "RPBE": -0.26}, "at_this_coverage": {"r²SCAN": {"J_m2": -0.05, "percent_of_the_clean_work": -1.3}}, "agreement": "The methods agree on the sign. In r²SCAN, PBEsol and RPBE it lowers the work of separation of the boundary. They span 0.07 eV, or 23% of the largest."}, "with_the_guest_left_where_that_cut_finds_it": "That cut misses the guest, which stays 1.4 Å under a face.", "notes_on_the_results": {"doubts": ["In r²SCAN, on the faces, the cell without the guest is magnetic, which may be an artefact."]}}, "structure": {"about": "The lowest form at the boundary, relaxed in r²SCAN, in Å, from the guest outwards. The boundary is normal to z.", "cell": [[8.611, -6.444, 0.0], [6.889, 6.444, 0.0], [0.0, 0.0, 24.395]], "atoms": "W 0.00 0.00 0.00; Ru -0.26 -0.13 2.46; Ru 1.46 1.92 0.99; Ru -1.65 1.45 -1.43; Al 0.90 1.70 -1.83; Ru 1.46 -1.97 1.10; Al 2.68 -0.19 -0.22; Al -1.09 -2.15 1.20; Al -1.12 2.10 1.48; Al -2.81 -0.29 -0.16; Al -1.03 -0.79 -2.57; Ru 1.53 -0.72 -2.40; Al 0.58 -2.69 -1.04; Ru -1.96 -2.64 -0.98; Al 2.35 -0.11 2.56; Al -2.83 -0.11 2.59; Ru -0.23 3.81 -0.96; Ru 3.40 1.62 -1.67; Ru -0.13 1.10 -4.07; Al 0.53 -2.49 3.37; Ru 3.24 -2.65 -0.96; Ru -3.66 1.98 1.17; Ru -3.58 -0.72 -2.52; Al 0.68 1.70 4.06; Ru -3.69 -2.15 1.25; Ru -0.16 -3.06 -3.36; Al 0.67 4.39 1.21; Ru -0.18 -4.50 1.14; Al 2.33 3.89 -1.04; Ru -2.04 -2.46 3.38; Al 4.13 1.94 1.06; Al 4.13 -2.06 1.20; Ru -1.91 1.71 4.02; Al -2.82 3.81 -1.02; Al -1.02 3.38 -3.36; Al 2.46 1.09 -4.07; Al -4.33 1.57 -1.66; Al 4.16 -0.76 -2.52; Al -2.69 1.11 -4.05; Ru -1.94 4.43 1.20; Al 0.72 -1.20 -4.89; Ru 1.59 3.44 -3.40; Al -1.11 -0.60 4.93; Al 2.41 -3.03 -3.36; Ru 1.47 -0.61 4.88; Al 2.39 -4.40 1.13; Ru 5.13 -0.17 -0.14; Ru 3.12 -2.51 3.34; Ru -0.32 3.96 3.38; Al -0.90 -4.88 -1.71; Ru -5.30 -0.16 -0.11; Al -2.74 -3.03 -3.41; Ru 1.68 -4.87 -1.66; Ru -1.87 -1.20 -4.94; Ru 3.27 1.74 3.95; Ru 4.96 -0.08 2.49; Al 2.22 4.02 3.49; Ru -5.37 -0.09 2.50; Ru -3.60 3.38 -3.34; Al -2.94 3.97 3.42; Ru 3.28 -1.20 -4.90; Ru -3.68 -0.60 4.93; Al -4.47 1.70 4.05; Al -1.02 -4.74 4.04; Al -0.94 6.24 -0.23; Al 4.04 -0.61 4.89; Ru 1.57 -4.73 3.99; Ru -0.27 -2.92 5.71; Al 0.65 2.92 -5.77; Al -0.97 0.65 -6.44; Ru 5.03 1.10 -4.09; Ru -0.23 1.24 6.47; Ru 1.60 0.65 -6.46; Ru -1.91 2.93 -5.73; Al -6.18 -0.76 -2.53; Al -4.45 -1.17 -4.93; Al 0.75 -5.34 -4.07; Ru -5.29 1.12 -4.07; Al -1.06 -3.52 -5.77; Al 2.30 -2.91 5.74; Al -1.15 3.53 5.76; Ru 1.44 3.52 5.75; Ru 1.54 -3.51 -5.75; Al 2.37 1.24 6.43; Al -2.87 -2.92 5.76; Al -2.80 1.26 6.46; Ru -0.15 5.24 -4.92; Ru 3.26 2.94 -5.76; Ru 6.75 -0.76 -2.54; Al 0.61 -1.06 7.28; Ru -3.56 0.66 -6.47; Ru -0.18 -1.68 -7.30; Ru -1.97 -1.06 7.30; Ru -3.72 3.53 5.73; Al 4.19 0.64 -6.44; Al 5.87 -1.21 -4.92; Al 2.42 -1.67 -7.29; Al -4.51 2.93 -5.76; Al 7.54 -0.09 2.58; Al -2.75 -1.68 -7.30; Al -6.28 -0.61 4.93; Ru 3.19 -1.06 7.28; Ru 4.93 1.24 6.45; Ru 6.64 -0.60 4.90; Al 0.64 -5.19 6.44; Ru -5.40 1.24 6.46; Ru -0.26 2.43 -8.22; Al -4.56 -1.06 7.30; Al 0.58 3.08 8.14; Al -1.03 4.76 -7.29; Al 0.84 0.18 -8.74; Al 2.32 2.46 -8.17; Al -1.14 -3.37 8.11; Ru 1.45 -3.36 8.12; Al -6.14 0.65 -6.44; Ru -1.99 3.08 8.13; Al -1.08 0.79 8.85; Al -2.84 2.47 -8.16; Ru 4.98 -1.67 -7.30; Ru 1.50 0.80 8.85; Ru -1.77 0.18 -8.85; Ru -0.25 5.39 7.29; Al 0.60 -3.98 -8.16; Ru -5.35 -1.67 -7.31; Ru 3.17 3.07 8.13; Al 5.78 -1.06 7.29; Ru -1.99 -4.02 -8.22; Ru 6.77 0.65 -6.47; Ru 3.39 0.18 -8.85; Ru -3.67 0.80 8.86; Al 4.02 -3.37 8.12; Ru 3.18 -4.01 -8.22; Al -4.32 0.18 -8.74; Al 4.09 0.78 8.84; Ru -0.25 -1.52 9.67; Al -1.05 -2.22 -9.63; Al 2.34 -1.50 9.67; Ru 1.50 -2.18 -9.72; Al -2.83 -1.50 9.68; Al 0.67 4.22 -9.63; Al 6.01 0.17 -8.74; Ru -3.66 -2.18 -9.72; Al 4.12 -2.22 -9.63; Ru -1.94 4.26 -9.72; Al -6.25 0.79 8.84; Ru -0.32 2.61 10.55; Al -1.11 4.95 9.68; Ru -0.27 -0.13 -10.94; Ru 4.91 -1.52 9.67; Al 2.25 2.60 10.53; Ru 6.66 0.80 8.85; Ru -5.42 -1.52 9.68; Al 0.70 0.35 11.17; Al 0.53 -3.84 10.53; Al 2.28 -0.18 -10.99; Al -2.92 2.60 10.53; Ru -6.94 0.18 -8.85; Al -2.89 -0.18 -10.99; Ru -2.04 -3.83 10.54; Ru -1.90 0.36 11.25; Ru 1.50 2.22 -11.11; Al -1.09 2.26 -11.24; Ru 3.13 -3.83 10.55; Ru 3.26 0.37 11.25; Ru -0.22 -4.22 -11.11; Ru -3.67 2.22 -11.11; Ru 4.90 -0.13 -10.94; Al -4.47 0.36 11.18; Al 4.08 2.26 -11.24; Ru -5.44 -0.13 -10.94; Al -1.15 -2.03 11.99; Al 2.35 -4.19 -11.24; Ru 1.40 -2.04 12.06; Al 5.87 0.35 11.17; Al 0.57 4.41 11.99; Ru -3.76 -2.04 12.06; Al 4.01 -2.03 11.99; Ru -2.04 4.40 12.06; Al 7.45 -0.18 -10.99; Ru -7.07 0.37 11.25"}, "run_times": ["relaxations with the learned potential PET-MAD, which propose the guest's sites, 3 runs (128 to 180 atoms): 70 to 252 s each on 16 vCPUs (AMD EPYC, Intel Xeon).", "r²SCAN relaxation, 13 runs (128 to 180 atoms): 93 to 692 s each on 8 vCPUs (AMD EPYC, Intel Xeon).", "r²SCAN single point, with a search for lower electronic states, in the DFT code, 10 runs (128 to 180 atoms): 162 to 4,650 s each on 16 vCPUs (AMD EPYC, AMD EPYC 9755, Intel Xeon).", "r²SCAN single point, with a search for lower electronic states, in the DFT code, 2 runs (128 to 180 atoms): 36 to 51 s each on one H200.", "PBEsol stresses of the perfect crystal, for its lattice, in the DFT code (2 atoms): 5 s on 16 vCPUs (AMD EPYC).", "PBEsol single point, with a search for lower electronic states, in the DFT code, 4 runs (128 to 180 atoms): 22 to 42 s each on one H100.", "PBEsol single point, with a search for lower electronic states, in the DFT code, 3 runs (128 to 180 atoms): 17 to 27 s each on one H200.", "RPBE stresses of the perfect crystal, for its lattice, in the DFT code (2 atoms): 5 s on 16 vCPUs (AMD EPYC).", "RPBE single point, with a search for lower electronic states, in the DFT code, 3 runs (128 to 180 atoms): 19 to 36 s each on one H200.", "RPBE single point, with a search for lower electronic states, in the DFT code, 4 runs (128 to 180 atoms): 21 to 61 s each on one H100.", "r²SCAN relaxation, 4 runs (180 atoms): 785 to 1,542 s each on 16 vCPUs (AMD EPYC).", "r²SCAN relaxation (180 atoms): 43 s on one H100.", "r²SCAN single point, with a search for lower electronic states, in the DFT code, 2 runs (180 atoms): 49 s each on one H100."]}